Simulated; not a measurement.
{"formula": "Fr2SiP2", "space_group": "Ibam", "property": "refractive index and optical absorption", "method": {"name": "r²SCAN+rVV10 by independent particles, moved to HSE06's gap, without excitons, local fields, phonons or spin–orbit coupling", "program": "dft", "known_error": "In our tests on 54 crystals with direct gaps over 1.2 eV, it missed the refractive index measured below the gap by 3% on average, while Abbe numbers were about a quarter too high, and absorption near the edge was often only half the measured."}, "notes": ["The onsets share the error of HSE06's gap. In our tests on 150 semiconductors to which it gave 1 to 4 eV, HSE06 missed the measured gap by 0.3 eV on average, and was up to about 1 eV too narrow in ionic ones.", "The remaining notes are on the crystal's structure and ground state.", "Nearly all the compounds of Fr from which the hull is built are copies of like elements' compounds, so a missing competing phase is likelier than usual.", "The gap in r²SCAN+rVV10 is typically 20 to 30% too narrow, by our tests."], "structure": {"cell": {"a": 7.574, "b": 14.443, "c": 6.204}, "sites": [["Fr", "8j", 0.1664, 0.3492, 0], ["Si", "4a", 0, 0, 0.25], ["P", "8j", 0.1505, 0.0849, 0]], "relaxed_in": "r²SCAN+rVV10", "starting_structure": "a guess, made by putting other elements into another crystal's structure, with its cell estimated from like compounds, by learned potentials and a fit to DFT's volumes"}, "values": {"refractive_index_at_long_wavelengths": 2.44, "electronic_permittivity": 5.95, "refractive_index_at_589_nm": 2.71, "refractive_index_at_589_nm_by_polarisation": {"along a": 2.6, "along b": 2.61, "along c": 2.91}, "birefringence_at_long_wavelengths": 0.236, "birefringence_at_589_nm": 0.31, "abbe_number": null, "onset_of_direct_absorption_at_1_per_μm_eV": 2.35, "onset_above_band_gap_eV": 0.54, "onset_of_direct_absorption_at_10_per_μm_eV": 2.81, "direct_absorption_at_589_nm_per_μm": 0, "efficiency_of_an_ideal_solar_cell_0.5_μm_thick_by_direct_absorption_percent": 11.5}, "ground_state": {"method": "r²SCAN+rVV10", "program": "dft", "energy_above_hull_meV_per_atom": 0, "magnetic_order": "none"}, "notes_on_the_results": {"notes": ["Every transition is moved up by 0.34 eV, which makes the least direct gap 2.27 eV, as in HSE06. The band gap in HSE06 is 1.80 eV, and without phonons nothing is absorbed between the two.", "The transition across r²SCAN+rVV10's least direct gap, at Γ, is forbidden or nearly so: its Kane energy 2|p|²/m is under 0.01 eV. The first transition at that point whose mean Kane energy is 1 eV or more lies 0.57 eV higher.", "Some polarisation reaches 1 per μm at 2.30 eV, and at 2.43 eV all of them do, a spread of 0.13 eV. By axis, it is first reached at 2.37 eV along a, 2.43 eV along b and 2.30 eV along c.", "Up to 9 eV, the mean ε₂, smoothed by 0.1 eV, has peaks of 8.3 at 4.1 eV and 8.9 at 6.0 eV.", "The mean index rises by 0.3001 from 656 to 486 nm, for an Abbe number of 5.7, which doesn't count, since the crystal absorbs at or near those wavelengths.", "Sunlight (AM1.5G) offers 19.6 mA/cm² above the band gap of 1.80 eV, of which a film 500 nm thick on a mirror, with no reflection at its front, absorbs 8.5 by direct transitions. With only the radiative loss of a perfect absorber with that gap, a film's efficiency would be 11.5%. With so indirect a gap a real film also absorbs with a phonon's help, as silicon does, and could be far more efficient."]}, "run_times": {"this_property": ["HSE06 single point with band energies (10 atoms, 48 k-points, bands at 6 k-points): 27 s on 32 vCPUs (Intel Xeon).", "r²SCAN+rVV10 single point with independent-particle optics, 2 runs (10 atoms, 48 k-points): 56 s (1 k-point for the optics, 21 empty bands) and 7.2 min (59 empty bands, k·p interpolation between the k-points) on 4 vCPUs (Intel Xeon).", "Together these used 47 vCPU-minutes."]}}